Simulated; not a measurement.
{"formula": "In3AlCl6", "space_group": "Cmc2_1", "property": "Bader charges", "method": {"name": "r²SCAN+rVV10, with Bader's analysis of the density", "program": "our DFT code", "known_error": "In our tests on over 100 crystals, our DFT code's and VASP's mean charges of an element differed by 0.01 e in the median, and by about 0.3 e at most, in perchlorates, where our DFT code's match a calculation with all the electrons."}, "notes": ["Sites are numbered by element in the order of the structure's list, and are given only where an element's atoms differ by 0.05 e or more.", "A Bader charge is not an oxidation state: in a salt it's usually smaller, and in an alloy it also counts how the atoms share the space.", "Our own script averages the atoms' charges, and gives any maximum of the density on a bond between two like atoms of a non-metal or metalloid to those atoms.", "The remaining notes are on the crystal's structure and ground state.", "The gap of a halide in r²SCAN+rVV10 is typically 25 to 35% too narrow, by our tests."], "caution": "The crystal's structure or ground state is in some doubt; see the notes after the results.", "values": {"mean_charges_e": {"In": 0.79, "Al": 2.46, "Cl": -0.81}, "charges_of_unlike_sites_e": {"Cl1": -0.84, "Cl2": -0.85, "Cl3": -0.84, "Cl4": -0.73}, "mean_basin_volumes_Å3": {"In": 31.8, "Al": 4.5, "Cl": 34.3}}, "structure": {"cell": {"a": 10.649, "b": 15.989, "c": 7.307}, "sites": [["In", "4a", 0, 0.095, 0], ["In", "8b", 0.1733, 0.4075, 0.0433], ["Al", "4a", 0, 0.2868, 0.5818], ["Cl", "4a", 0, 0.2384, 0.3109], ["Cl", "4a", 0, 0.4218, 0.57], ["Cl", "8b", 0.1656, 0.2467, 0.7252], ["Cl", "8b", 0.1784, 0.0137, 0.2739]], "relaxed_in": "r²SCAN+rVV10", "starting_structure": "a calculated one from the Alexandria database"}, "ground_state": {"method": "r²SCAN+rVV10", "program": "our DFT code", "energy_above_hull_meV_per_atom": 42, "magnetic_order": "none"}, "notes_on_the_results": {"notes": ["The remaining notes are on the crystal's structure and ground state.", "The crystal's relaxation moved far from the starting structure."]}, "run_times": {"this_property": ["Our DFT code, r²SCAN+rVV10 single point with Bader charges (20 atoms, 72 k-points): 13 s on 16 vCPUs (AMD EPYC)."]}}